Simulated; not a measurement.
{"series": "The resistance of the (413) twin boundary in C11b conductors", "what_changes": "the conductor, and with it any crystal structure and the boundary's lowest form, such as which element lies on its plane", "about": "These values are gathered from the members' own records, and the series may have further members that aren't given here. A pair of members is compared in the methods that have both. The methods disagree on it if two put it in opposite orders, each by more than any stated margin, and it's otherwise too close to tell if one is within that margin. Signs are counted likewise. A percentage is null where the mean size is within the margin. Agreement between methods doesn't show that they're right.", "quantities": [{"quantity": "the specific resistance at 300 K, in fΩ m²", "methods_and_checks": [{"for": ["MoSi2 (C11b)"], "about": "Landauer transmission from plane-wave DFT, in r²SCAN, PBEsol and LAK (the meta-GGA of Lebeda, Aschebrock and Kümmel), across one flat, ordered boundary that r²SCAN relaxed from potentials' proposals. The resistance leaves out the perfect crystals' ballistic one. We found no usable measurement of the resistance of a boundary or fault in such a compound. On elemental metals' clean boundaries this method missed its lab check, as in earlier studies, since real polycrystals resisted up to several times as much."}, {"for": ["WSi2 (C11b)"], "about": "Landauer transmission from plane-wave DFT, in r²SCAN, PBEsol, LAK (the meta-GGA of Lebeda, Aschebrock and Kümmel) and PBEsol+SOC (with spin–orbit coupling), across one flat, ordered boundary that r²SCAN relaxed from potentials' proposals. The resistance leaves out the perfect crystals' ballistic one. We found no usable measurement of the resistance of a boundary or fault in such a compound. On elemental metals' clean boundaries this method missed its lab check, as in earlier studies, since real polycrystals resisted up to several times as much."}], "members": [{"member": "MoSi2 (C11b)", "note": "In r²SCAN, PBEsol and LAK: a crystal has few channels. In the transmission's longer slab r²SCAN leaves a force of 0.14 eV/Å on a relaxed atom.", "r²SCAN": 32.0, "PBEsol": 29.9, "LAK": 35.5}, {"member": "WSi2 (C11b)", "note": "In r²SCAN, PBEsol, LAK and PBEsol+SOC: a crystal has few channels. In the transmission's longer slab r²SCAN leaves a force of 0.16 eV/Å on a relaxed atom.", "r²SCAN": 28.4, "PBEsol": 27.1, "LAK": 30.4, "PBEsol+SOC": 26.9}], "agreement": {"margin": 0.02, "all methods": {"on_each_member's_sign": {"agree": 2, "disagree": 0}, "on_each_pair's_order": {"agree": 1, "disagree": 0}}, "PBEsol against r²SCAN": {"on_each_member's_sign": {"agree": 2, "disagree": 0}, "on_each_pair's_order": {"agree": 1, "disagree": 0}, "mean_difference": -1.7, "mean_absolute_difference_as_percent_of_the_mean_size": 5.6, "mean_absolute_difference_in_changes_between_members_as_percent_of_their_mean_size": 22.2}, "LAK against r²SCAN": {"on_each_member's_sign": {"agree": 2, "disagree": 0}, "on_each_pair's_order": {"agree": 1, "disagree": 0}, "mean_difference": 2.75, "mean_absolute_difference_as_percent_of_the_mean_size": 9.1, "mean_absolute_difference_in_changes_between_members_as_percent_of_their_mean_size": 41.7}}}]}